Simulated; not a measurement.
{"formula": "SrVOF5", "space_group": "Pbcm", "property": "electric field gradients and quadrupole couplings", "method": {"name": "r²SCAN", "program": "dft", "known_error": "In our tests on 74 crystals, 83 quadrupole couplings of various elements lay typically 10% from the measured ones, and within 25% four times in five, though small ones can be far off."}, "notes": ["The gradients are for atoms at rest. Vzz is the tensor's principal value of largest size. A coupling is the size of eQVzz/h, for the isotope's tabulated quadrupole moment Q (Stone, IAEA, INDC(NDS)-0833, 2021). A site's number counts its element's sites in the structure's order.", "The remaining notes are on the crystal's structure and ground state.", "In our tests on thirteen oxides of pentavalent V, the gap in r²SCAN was from 13% narrower than the measured one to 30% wider, and more often wider."], "structure": {"cell": {"a": 4.754, "b": 9.703, "c": 9.34}, "sites": [["Sr", "4c", 0.0039, 0.25, 0], ["V", "4d", 0.3953, 0.5487, 0.25], ["O", "4d", 0.3532, 0.9441, 0.25], ["F", "4d", 0.0515, 0.6883, 0.25], ["F", "8e", 0.1778, 0.0315, 0.6105], ["F", "8e", 0.5132, 0.6694, 0.1108]], "relaxed_in": "r²SCAN", "starting_structure": "a guess, made by putting other elements into another crystal's structure, and relaxing or resizing it with learned potentials"}, "values": {"sites": {"Sr": {"Vzz_1e21_V_per_m2": -8.8, "asymmetry": 0.05, "isotope": "87Sr", "quadrupole_coupling_size_MHz": 64.9, "highest_NQR_line_MHz": 10.8}, "V": {"Vzz_1e21_V_per_m2": -6.89, "asymmetry": 0.08, "Vzz_axis": "towards a neighbouring O", "isotope": "51V", "quadrupole_coupling_size_MHz": 8.66, "highest_NQR_line_MHz": 1.85}, "O": {"Vzz_1e21_V_per_m2": -3.68, "asymmetry": 0.05, "isotope": "17O", "quadrupole_coupling_size_MHz": 2.28, "highest_NQR_line_MHz": 0.683}, "F1": {"Vzz_1e21_V_per_m2": -4.12, "asymmetry": 0.79}, "F2": {"Vzz_1e21_V_per_m2": 8.56, "asymmetry": 0.5}, "F3": {"Vzz_1e21_V_per_m2": 7.99, "asymmetry": 0.41}}}, "ground_state": {"method": "r²SCAN", "program": "dft", "energy_above_hull_meV_per_atom": 0, "magnetic_order": "none"}, "notes_on_the_results": {"notes": ["Among the atoms of V, Vzz lies along 2 different directions.", "By Löwdin's projections, V's d orbitals hold 3.05 electrons, and dxy + dx²−y² − (dxz + dyz)/2 − dz² is −0.49, with z along the axis of Vzz. These counts move charge from anions to cations, so they compare only between sites with like neighbours, and to about 0.03 electron. A positive imbalance makes Vzz more positive, but uneven p orbitals, which aren't counted, often outweigh it."]}, "run_times": {"this_property": ["r²SCAN single point with electric field gradients (32 atoms, 90 k-points): 13 s on 16 vCPUs (AMD EPYC).", "r²SCAN single point (32 atoms, 90 k-points): 16 s on 16 vCPUs (AMD EPYC).", "Together these used 7.7 vCPU-minutes."]}}